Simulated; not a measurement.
{"material": "amorphous Si₆₁Al₃₉ oxynitride with 23% N", "family": "silicate, aluminate and oxynitride glasses", "design": {"Al": 39, "Mg": 0, "Sr": 0, "La": 0, "Y": 0, "Sc": 0, "Ta": 0, "Ti": 0, "nitrogen": 23}, "nominal_atomic_percent": {"Si": 23.29, "Al": 14.89, "O": 47.6, "N": 14.22}, "method": "A learned potential (a NEP fitted to r²SCAN) cooled 16 melts of about 399 atoms from 3879 K at 7 K/ps in LAMMPS. Anions were kept from pairing in the melts, and any percentage of N in the name is of the anions. The densities and neighbours are the potential's, at 300 K, over the 16 that stayed amorphous. The mean coordination counts the anions around a cation, which lie within 2.4 Å of Al and 2.1 Å of Si, or 0.1 Å more for nitrogen. The neighbours are counted in the same way. The rest are means over small cells, which the potential quenched faster. r²SCAN in the DFT code relaxed the atoms without spin, in a cell whose volume the potential had set, and HSE06 was run on the result. A gap lies between a cell's highest filled and lowest empty levels at Γ, so tail and defect states count. The formation energy is from the elements' crystals and O₂ and N₂ molecules, with no correction. The quench is many orders of magnitude faster than any real melt's, and the glass has no hydrogen or pores, so a deposited film may be denser or lighter. This composition may crystallise, unmix or lose nitrogen when it is really melted.", "check_against_measurements": {"summary": "This method's density was compared with 56 measurements on bulk silicate, aluminate and oxynitride glasses, of which 23 were new after the potential's last refit. It was 4% low on average and 11% low at worst, in the only glass with Ta, and a change between two glasses was off by 3.7% (root mean square). Only one glass had Ti, and every one with nitrogen also had Mg, Sr, Sc, Y or La. The number density is the same quantity over the known mean mass, so it has the same errors. No deposited film was compared, and nor was any gap, formation energy or coordination number.", "properties": {"density": {"bar": "met", "least_change_taken_as_resolved": "8%"}, "number density": {"bar": "met", "least_change_taken_as_resolved": "8%"}}}, "density_g_per_cm3": {"mean": 2.653, "standard_error": 0.009}, "atoms_per_nm3": {"mean": 79.227, "standard_error": 0.269}, "mean_coordination": {"mean": 4.094, "standard_error": 0.008}, "formation_energy_ev_per_atom": {"mean": -2.484, "standard_error": 0.009}, "r2scan_gap_ev": {"mean": 3.769, "standard_error": 0.076}, "hse06_gap_ev": {"mean": 4.72, "standard_error": 0.081}, "each_glass_density_g_per_cm3": [2.669, 2.679, 2.705, 2.644, 2.64, 2.656, 2.645, 2.55, 2.669, 2.618, 2.682, 2.659, 2.645, 2.701, 2.645, 2.642], "neighbours": {"Al": {"O": {"number": 3.337, "distance_angstrom": 1.823}, "N": {"number": 0.903, "distance_angstrom": 1.891}}, "Si": {"O": {"number": 2.673, "distance_angstrom": 1.642}, "N": {"number": 1.327, "distance_angstrom": 1.727}}}, "small_cells": {"asked": 6, "relaxed": 6, "with_hse06": 6, "whose_relaxation_ended_early": 0, "with_crystalline_order": 0}, "run_times": ["a learned potential's quench at 7 K/ps in LAMMPS, 4 melts to a run, 4 runs (398 to 401 atoms): 4,077 to 4,146 s each on 4 vCPUs (AMD EPYC).", "a learned potential's quench of 6 small cells in LAMMPS (81 atoms): 240 s on 4 vCPUs (AMD EPYC).", "r²SCAN relaxation, 6 runs (79 to 81 atoms): 19 to 56 s each on 16 vCPUs (AMD EPYC, Intel Xeon).", "r²SCAN single point, 6 runs (79 to 81 atoms): 8 to 24 s each on 16 vCPUs (AMD EPYC, Intel Xeon).", "HSE06 single point, 6 runs (79 to 81 atoms): 10 to 20 s each on 16 vCPUs (AMD EPYC, Intel Xeon)."]}